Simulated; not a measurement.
{"formula": "AgCuHgSiS4", "space_group": "I-4", "property": "large polarons", "method": {"name": "r²SCAN, by Fröhlich's model and Feynman's solution of it, from the band masses, the Born charges and the vibrations at Γ", "program": "dft", "known_error": "In our tests on six simple semiconductors and halides, the electrons' coupling lay within 20% of the value that follows from measurements in five (listed by Devreese, arXiv:cond-mat/0004497) and was half of it in CuCl (whose measured phonon we took from memory), and holes, edges of d or f bands and compounds of Pb, Bi or Po weren't tested."}, "notes": ["Spin–orbit coupling is left out. Where the edge is made of the p, d or f levels of Hg, it can change a mass severalfold, and the other values change with the mass.", "Masses are in electron masses, at the polar phonons' energy from each band edge, and α is the Fröhlich coupling. The model leaves out short-range forces, which can trap a carrier whatever its α.", "Here k is in the reciprocal vectors of the cell that is given.", "The remaining notes are on the crystal's structure and ground state.", "r²SCAN puts Cu's and Ag's filled d levels too high, so such a compound's gap is typically 0.6 to 1.1 eV too narrow, and can close."], "caution": "Some of these results are doubtful; see the notes after them.", "structure": {"cell": {"a": 5.574, "c": 10.657}, "sites": [["Ag", "2a", 0, 0, 0], ["Cu", "2b", 0, 0, 0.5], ["Hg", "2c", 0, 0.5, 0.25], ["Si", "2d", 0, 0.5, 0.75], ["S", "8g", 0.197, 0.2662, 0.6277]], "relaxed_in": "r²SCAN", "starting_structure": "a calculated one from the Open Quantum Materials Database"}, "values": {"electron_frohlich_coupling": null, "electron_polaron_binding_meV": null, "electron_polaron_mass_m_e": null, "hole_frohlich_coupling": null, "hole_polaron_binding_meV": null, "hole_polaron_mass_m_e": null, "mean_longitudinal_polar_phonon_meV": null}, "ground_state": {"method": "r²SCAN", "program": "dft", "energy_above_hull_meV_per_atom": 7, "magnetic_order": "none"}, "notes_on_the_results": {"notes": ["A polar vibration is so soft that the coupling depends on small errors in the forces. The lowest polar one lies at 32 cm⁻¹, and its kinetic energy is 45% Hg, 34% Ag and 11% S. Adding (2.5 meV)² to the square of each vibration's energy changes the coupling by more than our limit of 8%.", "ε∞ is 8.02 and ε₀ is 13.8, and 1/ε∞ − 1/ε₀, as a mean over directions, is 0.0514. The longitudinal polar modes that screen most lie between 4 and 63 meV. One mean stands for them only roughly. Of all this, only ε∞ counts as a value.", "Electrons, at Γ: the conductivity mass is 0.17, and α uses ⟨√m⟩² = 0.17. Summed over the polar modes, α is 0.62, and with a mean phonon of 20 meV the length √(ħ/2mω) is 33.6 Å. The polaron is bound by 12.3 meV, and its mass is 0.19. None of these numbers for the electrons counts as a value, since they rest on that soft vibration.", "Holes, at Γ: the conductivity mass is 0.91, and α uses ⟨√m⟩² = 0.79, over 2 bands. Summed over the polar modes, α is 1.34, and with a mean phonon of 20 meV the length √(ħ/2mω) is 15.6 Å. The polaron is bound by 27.0 meV, and its mass is 1.2. With the band's anisotropy, the coupling is taken to add to the polaron's mass as α = 1.48 would in a round band. By direction and band, the masses run from about 0.19 to 3.4 or more, so one mass stands for them only roughly. None of these numbers for the holes counts as a value, since they rest on that soft vibration, and since in r²SCAN another valley at the zone-boundary point k = (0.5, 0.5, 0), or a flat stretch of the band, lies within 0.05 eV of their edge, and the model leaves that out.", "With so narrow a calculated gap, ε∞ and a light band's mass can be far off, and the polarons' values with them."]}, "run_times": {"this_property": ["r²SCAN DFPT Γ-point phonons, permittivity and Born charges with their ground state (8 atoms, 245 k-points, 980-point k-mesh for the density and further k-points of its own for the field's response): 62 s on 16 vCPUs (AMD EPYC).", "r²SCAN single point with band energies, 4 runs (8 atoms, 128 k-points): from 6 s (bands at 5 k-points) to 11 s (bands at 49 k-points) on 4 vCPUs (AMD EPYC), summing to 33 s.", "Together these used 19 vCPU-minutes."]}}